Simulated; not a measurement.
{"formula": "Ti4Co5Cu", "space_group": "P4/mmm", "property": "magnetic moments under pressure", "method": {"name": "r²SCAN, from cells of slightly less and more volume with the shape and atoms relaxed, at 0 K", "program": "dft", "known_error": "In our tests of r²SCAN on three strongly magnetic metals, the net moment's fall with pressure was within 12% of the measured one in two of them, but three times too small in YFe₂, and in 29 crystals whose d ln m/d ln V was 1 or more, another meta-GGA found no magnetic order in half, and typically differed by a factor of two in the rest."}, "notes": ["The remaining notes are on the crystal's structure and ground state.", "r²SCAN puts the magnetic metals Cr, Fe and Co too low in energy beside many of their compounds, so one that has been made can seem unstable, most of all where that element is among its competing phases.", "r²SCAN can give a metal moments that are too large, or that the real one lacks, and can choose the wrong order."], "caution": "The crystal's structure or ground state is in some doubt; see the notes after the results.", "values": {"log_moment_slope_with_log_volume": 1.93, "hydrostatic_bulk_modulus_GPa": 163}, "structure": {"cell": {"a": 2.991, "c": 14.378}, "sites": [["Ti", "2g", 0, 0, 0.1045], ["Ti", "2g", 0, 0, 0.3136], ["Co", "1c", 0.5, 0.5, 0], ["Co", "2h", 0.5, 0.5, 0.2067], ["Co", "2h", 0.5, 0.5, 0.4073], ["Cu", "1b", 0, 0, 0.5]], "relaxed_in": "r²SCAN", "starting_structure": "a calculated one from the Alexandria database"}, "ground_state": {"method": "r²SCAN", "program": "dft", "energy_above_hull_meV_per_atom": 24, "magnetic_order": "antiferromagnetic", "kind_of_order_is_decided_in_this_method": false}, "notes_on_the_results": {"notes": ["With 2% less and more volume (steps of 0.02 in ln V), and the shape and atoms relaxed, in the same magnetic order, the pressure changes by +3.40 and −3.11 GPa, which is a bulk modulus of 163 GPa. Each 1% of volume changes a by 0.33% and c by 0.34%.", "The integral of the spin density's size, which is 0.95 μB per atom, changes by −3.87% when squeezed and by +3.83% when stretched, so d ln m/d ln V is 1.93.", "The remaining notes are on the crystal's structure and ground state.", "The magnetic order is undecided, since the lowest states are too close to rank with confidence."]}, "run_times": {"this_property": ["r²SCAN relaxation in a fixed cell, 5 runs (20 atoms, 338 k-points, spin-polarised): from 27 s (1 step) to 3.0 min (4 steps) on 16 vCPUs, summing to 6.3 min."]}}